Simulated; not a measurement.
{"material": "amorphous Ge₂₈Se₃₈S₃₄", "family": "selector and phase-change alloys", "design": {"base": "Ge", "second": "Se", "second_percent": 38, "third": "S", "third_percent": 34, "fourth": null, "fourth_percent": 0}, "nominal_atomic_percent": {"Ge": 28.0, "S": 34.0, "Se": 38.0}, "method": "One cell of this glass, which learned potentials quenched from the melt and DFT then relaxed. One cell's values scatter about the glass's. The melts were cooled under a load, which was chosen to bring six trial glasses near their measured densities. So fast a quench leaves more disorder than a real glass has, and the composition may really crystallise or unmix. VASP then calculated the cells in r²SCAN+rVV10 at one k-point, without spin. A cell counts as relaxed if no force is over 0.15 eV/Å. A learned potential proposes how the ions follow a strain or a field, and directions in which it slides are pinned. That can leave one cell's modulus a fifth too high. The moduli are Voigt's averages, an upper bound. Neighbours are counted within 0.4 Å of the sum of their covalent radii but not across four-membered rings, and their means are over the atoms. The mean bond length averages each kind of bond's median. The formation energy is from the elements' crystals and molecules, whose runs had their own cutoff and k-meshes, with no correction. The electrons' responses are plain r²SCAN's. The spectrum is of independent electrons on a finer mesh, with the empty bands raised by HSE06's shift. Tauc's line is fitted where α is 100,000 to 400,000 per cm. The index is at 1550 nm, from that spectrum alone. The index leaves out the defects' absorption, below the Tauc gap or under 0.25 eV in r²SCAN. A nearly gapless cell's index can be a fifth from the others'.", "check_against_measurements": {"summary": "Against measurements on chalcogenide films and glasses, this method's mean error, and its root-mean-square error in a change, were: density 3% low and 4% (32 cases, and 1 with no value); Young's modulus 14% low and 20% (32 cases); index 7% high and 11% (18 cases); dielectric constant κ 4% high and 24% (8 cases, and 2 with no value); Tauc gap 22% low and 29% (27 cases). Over amorphous materials of all sorts, they were 1% high and 2% for 50 bond lengths, and 1% high and 13% for 53 coordination numbers. Between like materials the Tauc gap did no better than predicting no change. There were too few cases to judge dielectric constant κ. No formation energy or thermal conductivity was compared.", "properties": {"density": {"bar": "met", "least_change_taken_as_resolved": "10%"}, "Young's modulus": {"bar": "missed, with an error in a change of 20%, against a bar of 13% and 44% for predicting no change", "least_change_taken_as_resolved": "22%"}, "refractive index": {"bar": "missed, with an error in a change of 11%, against a bar of 3.5% and 22% for predicting no change", "least_change_taken_as_resolved": "13%"}, "mean bond length": {"bar": "missed, with an error in a change of 2.7% among films, against a bar of 2% and 22% for predicting no change", "least_change_taken_as_resolved": "4%"}, "mean coordination number": {"bar": "missed, with an error in a change of 13% (15% among films), against a bar of 10% and 69% for predicting no change", "least_change_taken_as_resolved": "17%"}}, "failed": {"Tauc gap, between like materials": "an error in a change of 29%, against a bar of 9% and 24% for predicting no change"}}, "atoms_in_the_cell": {"Ge": 28, "S": 34, "Se": 38}, "density_g_per_cm3": 3.455, "youngs_modulus_gpa": 15.247, "mean_coordination": 2.56, "mean_bond_length_angstrom": 2.301, "formation_energy_ev_per_atom": -0.212, "static_dielectric_constant": 6.574, "refractive_index": 2.234, "tauc_gap_ev": 1.995, "bulk_modulus_gpa": 11.317, "shear_modulus_gpa": 5.977, "electronic_dielectric_constant": 5.001, "hse06_gap_between_levels_at_gamma_ev": 2.28, "failures": [], "structure_from_the_learned_potential": {"cubic_cell_side_angstrom": 14.302, "positions_angstrom": {"Ge": [[12.989, 11.727, 11.691], [11.015, 6.679, 2.786], [4.672, 0.138, 13.935], [12.139, 2.915, 7.039], [6.617, 9.63, 12.797], [1.09, 7.334, 11.257], [1.225, 5.966, 0.234], [13.967, 0.893, 2.287], [6.158, 14.102, 5.141], [4.049, 6.24, 2.245], [6.173, 3.089, 5.775], [7.087, 7.738, 9.807], [10.986, 13.896, 1.115], [10.486, 9.824, 4.412], [12.037, 2.477, 14.051], [5.016, 12.419, 2.378], [11.997, 13.06, 4.333], [12.85, 2.699, 10.482], [6.127, 13.286, 11.68], [10.156, 10.985, 13.338], [2.622, 3.004, 1.214], [0.794, 5.187, 8.774], [6.423, 4.461, 8.489], [7.831, 5.1, 3.398], [9.151, 12.595, 6.16], [10.56, 4.952, 5.711], [8.816, 9.634, 7.707], [0.668, 10.099, 9.091]], "S": [[2.761, 5.876, 11.34], [3.596, 12.824, 0.728], [8.011, 5.875, 9.078], [12.698, 7.495, 1.574], [11.422, 4.921, 7.778], [8.332, 1.644, 10.782], [12.32, 10.412, 13.389], [12.091, 6.167, 4.641], [13.209, 13.623, 0.849], [6.84, 13.885, 13.701], [5.618, 8.686, 8.42], [6.88, 3.108, 3.653], [3.364, 6.656, 0.155], [3.651, 12.314, 4.166], [1.97, 9.298, 10.727], [11.767, 4.556, 13.274], [8.169, 0.253, 5.971], [9.688, 12.124, 0.887], [8.437, 11.797, 8.084], [6.184, 11.101, 11.15], [4.028, 14.116, 11.833], [9.636, 8.42, 2.888], [0.633, 3.268, 9.875], [0.044, 7.31, 13.211], [10.539, 0.046, 3.247], [10.727, 2.762, 5.304], [13.836, 6.747, 9.748], [1.886, 1.114, 2.128], [8.977, 8.921, 9.815], [2.967, 4.408, 2.979], [11.315, 13.002, 6.454], [4.735, 1.388, 5.778], [10.144, 1.31, 14.241], [1.298, 3.816, 13.919]], "Se": [[3.129, 8.263, 3.067], [0.411, 8.708, 7.159], [11.111, 4.187, 11.199], [6.581, 14.11, 2.812], [12.724, 10.538, 9.642], [3.042, 5.82, 9.155], [5.078, 9.531, 0.31], [12.444, 10.859, 3.553], [5.23, 3.525, 10.334], [3.657, 8.573, 5.353], [14.046, 14.238, 4.463], [1.919, 12.045, 8.479], [10.83, 8.995, 6.634], [6.886, 8.741, 6.61], [11.439, 13.557, 11.667], [7.775, 2.822, 7.497], [9.669, 12.03, 11.29], [5.197, 12.009, 5.72], [5.963, 7.544, 11.847], [0.896, 12.52, 12.043], [6.996, 3.152, 11.791], [8.587, 11.214, 4.35], [0.615, 5.168, 6.421], [7.073, 0.172, 9.811], [11.882, 1.319, 8.777], [9.689, 4.91, 1.9], [12.833, 2.914, 1.955], [6.351, 10.48, 2.001], [8.448, 5.989, 5.512], [0.073, 2.919, 6.128], [13.474, 1.42, 12.413], [5.015, 4.985, 6.615], [4.771, 2.386, 0.423], [1.816, 9.948, 5.749], [0.136, 6.306, 2.328], [8.825, 9.044, 13.516], [6.421, 6.496, 2.067], [0.845, 13.547, 9.939]]}}, "structure_relaxed_by_dft": {"cubic_cell_side_angstrom": 14.332, "positions_angstrom": {"Ge": [[13.017, 11.735, 11.709], [11.043, 6.684, 2.847], [4.666, 0.164, 13.931], [12.173, 2.899, 7.092], [6.623, 9.668, 12.783], [1.077, 7.351, 11.334], [1.238, 6.011, 0.293], [14.009, 0.888, 2.279], [6.14, 14.12, 5.084], [4.068, 6.23, 2.295], [6.159, 3.057, 5.821], [7.126, 7.755, 9.796], [11.026, 13.934, 1.076], [10.489, 9.861, 4.42], [12.095, 2.489, 14.06], [5.011, 12.429, 2.305], [11.997, 13.105, 4.308], [12.932, 2.698, 10.518], [6.125, 13.329, 11.679], [10.158, 11.021, 13.329], [2.617, 3.016, 1.227], [0.816, 5.226, 8.826], [6.442, 4.484, 8.543], [7.849, 5.076, 3.449], [9.142, 12.653, 6.135], [10.57, 4.93, 5.77], [8.817, 9.699, 7.702], [0.633, 10.076, 9.093]], "S": [[2.766, 5.911, 11.407], [3.587, 12.845, 0.655], [8.073, 5.898, 9.055], [12.747, 7.522, 1.663], [11.431, 4.899, 7.844], [8.351, 1.629, 10.813], [12.315, 10.408, 13.395], [12.104, 6.174, 4.712], [13.256, 13.651, 0.832], [6.841, 13.934, 13.702], [5.647, 8.683, 8.393], [6.9, 3.079, 3.699], [3.392, 6.666, 0.201], [3.656, 12.272, 4.1], [1.915, 9.329, 10.781], [11.824, 4.567, 13.272], [8.184, 0.284, 5.849], [9.718, 12.167, 0.862], [8.4, 11.871, 8.061], [6.231, 11.145, 11.124], [4.022, 14.165, 11.824], [9.658, 8.427, 2.912], [0.678, 3.264, 9.868], [0.058, 7.369, 13.315], [10.552, 0.065, 3.209], [10.754, 2.74, 5.348], [13.835, 6.726, 9.854], [1.903, 1.115, 2.15], [9.0, 8.981, 9.807], [2.96, 4.4, 3.018], [11.305, 13.081, 6.433], [4.707, 1.359, 5.754], [10.185, 1.339, 14.253], [1.286, 3.857, 13.978]], "Se": [[3.251, 8.309, 3.099], [0.39, 8.613, 7.215], [11.154, 4.146, 11.219], [6.552, 14.146, 2.748], [12.727, 10.571, 9.642], [3.058, 5.91, 9.221], [5.112, 9.5, 0.287], [12.448, 10.896, 3.547], [5.291, 3.684, 10.48], [3.669, 8.6, 5.404], [14.059, 14.258, 4.455], [1.929, 11.989, 8.474], [10.847, 9.073, 6.648], [6.93, 8.755, 6.599], [11.49, 13.587, 11.712], [7.721, 2.756, 7.58], [9.668, 12.116, 11.311], [5.224, 11.99, 5.636], [5.996, 7.562, 11.841], [0.902, 12.513, 12.077], [7.124, 3.23, 11.83], [8.589, 11.244, 4.338], [0.553, 5.223, 6.475], [7.044, 0.222, 9.824], [11.945, 1.29, 8.832], [9.72, 4.902, 1.963], [12.883, 2.916, 1.943], [6.393, 10.532, 1.926], [8.459, 5.974, 5.563], [0.084, 2.961, 6.176], [13.549, 1.421, 12.453], [5.006, 4.953, 6.667], [4.743, 2.425, 0.346], [1.772, 9.899, 5.795], [0.159, 6.339, 2.396], [8.817, 9.088, 13.527], [6.445, 6.43, 2.066], [0.852, 13.49, 9.95]]}}, "run_times": ["melt and quench on a learned NEP in LAMMPS, and an anneal on PET-MAD-S 1.6, 6 runs (100 atoms): 1,090 to 1,375 s each on 4 vCPUs (AMD EPYC).", "r²SCAN+rVV10 relaxation in VASP, 6 runs (100 atoms): 460 to 8,746 s each on 16 vCPUs (AMD EPYC, Intel Xeon).", "r²SCAN response to a field in VASP, 4 runs (100 atoms): 1,530 to 2,996 s each on 16 vCPUs (AMD EPYC, Intel Xeon).", "r²SCAN+rVV10 force constants in VASP, 4 runs (100 atoms): 611 to 1,040 s each on 16 vCPUs (AMD EPYC, Intel Xeon).", "r²SCAN+rVV10 elastic constants in VASP, 6 runs (100 atoms): 942 to 2,350 s each on 16 vCPUs (AMD EPYC, Intel Xeon).", "HSE06 levels in VASP, 4 runs (100 atoms): 159 to 281 s each on 16 vCPUs (AMD EPYC, Intel Xeon).", "r²SCAN optical spectrum in VASP, 4 runs (100 atoms): 774 to 1,112 s each on 16 vCPUs (AMD EPYC)."]}